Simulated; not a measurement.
{"material": "amorphous SiO₂/largely crystalline HfO₂ with an oxide layer of 75% Sn and 25% Na", "family": "dipole layers between amorphous silica and largely crystalline hafnia", "design": {"dopant": "Na", "codopant": "Sn", "share": 75}, "added_cations_1e14_per_cm2": {"Na": 1.81, "Sn": 5.44}, "method": "Learned potentials made this structure. NEP89 quenched the two films, and PET-MAD relaxed them, and then, with every mass set to 25 u, melted the middle of the stack at 5000 K, held it at 3200 K for 4.5 ps, cooled it to 1400 K in 9 ps and then to 100 K, and relaxed it. r²SCAN at 500 eV (PAW, Γ point, dipole correction) then relaxed it for up to 12 steps, towards 0.12 eV/Å. Atoms tagged 0 stayed where the potentials put them, and those tagged 2 moved as one body. The undoped stacks' and crystalline oxides' values were calculated beforehand in the DFT code, with the same PAW files. A threshold shift is the vacuum step of a blank, which is the same stack with a layer of HfO₂, less this stack's.", "check_against_measurements": "This method missed its check: for six elements, differences between mean shifts were 0.32 V off, where 0.25 was allowed and predicting no change gives 0.44. That supports a large change's direction, and not its size. The other quantities are unchecked. No measured shift was compared for Na. No measured shift was compared for Sn.", "limits": "There is no silicon channel, gate metal or fixed charge, and the layer was put at the interface by hand. The potentials have no explicit long-range electrostatics. PET-MAD's energies favour large dipoles more than r²SCAN's do, so it probably exaggerates differences between layers. The slab's free faces can set its gap. The melt's height is fixed by an assumed volume for each oxide, which the added thickness mostly repeats.", "note": "This is one small glass. Its step scatters from glass to glass by 0.6 to 1.2 V, depending on the layer, so only the mean of many is a prediction. A state's shares are as the DFT code divides it among the atoms, and another division would give other shares.", "zero_of_the_shifts": "The blank only adds HfO₂ to HfO₂, which should shift nothing, yet its vacuum step lies 0.26 ± 0.05 V from that of the stack with no layer, for an unknown cause. So the zero of these shifts is unsure by about that much, and those from the blank were mostly more negative than the measured ones.", "threshold_shift_of_all_cells_V": {"mean": -0.454, "standard_error": 0.077, "cells": 123, "mean_from_the_stack_with_no_layer": -0.196}, "r2SCAN": {"vacuum_step_hafnia_less_silica_eV": -1.272, "slab_gap_eV": 2.356, "highest_filled_state_shares": {"Si": 0.0, "O": 0.94, "Hf": 0.05, "Sn": 0.0, "Na": 0.0}, "lowest_empty_state_shares": {"Si": 0.03, "O": 0.56, "Hf": 0.04, "Sn": 0.36, "Na": 0.01}, "threshold_shift_V": -0.201, "largest_force_left_eV_per_angstrom": 0.079, "dopants": {"Na": {"effective_coordination_number": 3.49, "oxygen_bond_angstrom": 2.388, "share_of_its_oxygens_on_Si": 0.14, "share_of_its_oxygens_on_Hf": 0.86}, "Sn": {"effective_coordination_number": 4.89, "oxygen_bond_angstrom": 2.024, "share_of_its_oxygens_on_Si": 0.5, "share_of_its_oxygens_on_Hf": 0.46}}, "Si_O_Si_bridges": 40, "oxygens_on_one_Si": 16, "O_O_bonds": 0}, "structure_from_the_learned_potentials": {"cell_angstrom": [10.5, 10.5, 29.0], "elements": "Si Si O O O O O Si O O Si O O O Si O O O Si O O Si Si O O O O Si O O O O Si O Si O Si O Si O O O O O Si O Si Si Si O O Si Si O O O O O O Si O O O O O Si O Si Si O Si O O O O Hf O Hf Hf Hf O O O O O O Hf Hf Hf O O O Hf Hf Hf O O O O O Hf O O O O Hf Hf O O Hf O Hf O O O Hf Hf O O O Hf Hf O O Hf O Hf Hf O Hf O Hf O O O O O O O O O O O O O O O Sn O O O O Sn Sn Na Na O O Sn O Sn O O Sn O", "tags": "000111010100000011001001000110110001111011011111100000000101101100010110222122122112112112122112112122221111222212121212121111222122111111112222111111111111111111111", "positions_angstrom": [[7.484, 8.54, 6.23], [7.099, 0.85, 6.218], [1.597, 6.34, 5.887], [8.153, 0.031, 11.495], [5.803, 4.688, 12.197], [1.47, 8.295, 17.825], [4.735, 9.194, 8.896], [1.286, 8.026, 11.092], [6.748, 2.186, 5.352], [10.36, 8.829, 11.158], [2.865, 2.581, 6.354], [6.34, 3.605, 7.462], [8.898, 7.745, 6.276], [1.711, 3.65, 5.918], [1.023, 4.974, 6.529], [5.766, 0.5, 7.118], [5.165, 7.277, 11.808], [0.511, 4.916, 12.778], [5.43, 6.338, 5.993], [4.28, 2.982, 5.714], [6.688, 2.441, 11.01], [6.027, 9.98, 8.368], [9.657, 0.68, 8.048], [9.811, 2.984, 11.473], [5.428, 6.012, 7.608], [2.886, 7.628, 7.844], [1.308, 4.886, 8.131], [4.861, 7.16, 13.41], [1.176, 6.537, 10.426], [9.919, 5.189, 6.337], [6.58, 0.353, 9.561], [8.765, 3.682, 13.745], [6.574, 5.019, 8.245], [10.076, 2.051, 8.843], [5.82, 3.424, 5.921], [1.639, 3.055, 10.124], [6.755, 0.8, 11.089], [5.481, 0.384, 12.023], [0.403, 4.297, 16.66], [6.456, 7.503, 5.563], [3.449, 1.245, 10.519], [9.976, 4.623, 9.669], [7.07, 8.876, 7.778], [3.836, 5.884, 13.823], [5.712, 3.741, 10.895], [6.535, 4.895, 9.873], [9.535, 4.291, 12.463], [3.973, 1.074, 12.089], [8.899, 9.314, 10.589], [3.097, 2.569, 7.954], [2.08, 8.963, 5.758], [1.762, 10.338, 6.588], [2.645, 7.499, 6.239], [8.332, 1.097, 7.238], [2.472, 10.2, 8.032], [7.482, 9.965, 5.418], [10.321, 6.966, 8.288], [2.431, 8.782, 10.214], [4.007, 6.961, 5.55], [0.487, 5.792, 9.198], [1.762, 7.786, 12.63], [2.395, 1.121, 5.834], [9.307, 10.014, 9.147], [4.345, 3.589, 10.022], [0.201, 0.15, 6.918], [9.241, 6.435, 7.166], [7.943, 5.784, 7.858], [0.012, 3.108, 10.005], [3.154, 8.936, 8.766], [7.874, 8.034, 10.631], [3.108, 2.586, 9.606], [5.884, 4.93, 5.265], [5.683, 4.192, 21.718], [5.685, 7.692, 21.712], [8.21, 0.699, 21.912], [0.396, 7.705, 19.593], [8.207, 7.697, 21.909], [4.426, 0.692, 23.295], [5.527, 0.452, 19.635], [9.676, 4.194, 23.307], [2.956, 7.689, 21.902], [6.74, 0.395, 18.064], [6.565, 6.996, 13.805], [0.436, 0.705, 21.714], [1.128, 5.068, 15.481], [1.611, 5.98, 20.058], [4.428, 4.19, 23.301], [7.955, 2.16, 18.174], [0.216, 8.464, 16.189], [5.716, 2.444, 23.675], [8.064, 5.79, 16.237], [0.432, 4.192, 21.724], [9.676, 7.695, 23.296], [8.318, 6.007, 18.414], [0.509, 4.302, 19.616], [3.277, 2.438, 23.73], [4.437, 9.099, 19.157], [8.436, 9.12, 16.058], [0.468, 9.447, 23.658], [9.581, 6.054, 19.964], [1.844, 9.443, 22.191], [0.434, 7.691, 21.714], [2.96, 0.695, 21.905], [3.277, 9.44, 23.716], [9.532, 7.753, 17.908], [0.238, 0.884, 19.53], [5.64, 4.291, 19.484], [7.465, 2.076, 16.218], [8.526, 5.95, 23.729], [9.68, 0.696, 23.299], [5.687, 0.702, 21.716], [1.84, 2.442, 22.204], [3.521, 10.245, 16.326], [5.716, 9.443, 23.663], [4.434, 3.444, 18.228], [7.092, 5.945, 22.201], [3.038, 2.388, 17.374], [8.208, 4.196, 21.921], [3.9, 1.01, 18.698], [3.278, 5.945, 23.727], [8.208, 9.362, 18.393], [7.095, 9.447, 22.199], [1.516, 2.509, 20.133], [10.2, 5.201, 17.824], [7.854, 3.86, 15.458], [6.608, 2.297, 19.906], [4.425, 7.69, 23.291], [1.84, 5.94, 22.203], [8.529, 9.446, 23.727], [5.574, 7.516, 19.615], [0.467, 5.947, 23.675], [7.092, 2.446, 22.206], [1.484, 0.866, 17.942], [9.561, 2.673, 19.396], [1.697, 9.536, 20.045], [9.65, 9.434, 19.814], [4.517, 5.942, 19.308], [6.014, 4.18, 15.003], [6.959, 5.918, 20.077], [1.521, 3.672, 17.714], [8.528, 2.445, 23.735], [5.716, 5.944, 23.667], [0.468, 2.442, 23.678], [2.957, 4.191, 21.918], [8.64, 5.558, 11.942], [6.96, 7.623, 18.111], [1.893, 7.704, 15.251], [7.94, 7.417, 15.177], [4.212, 2.619, 12.605], [0.826, 10.069, 15.263], [9.286, 0.579, 17.962], [9.756, 3.226, 16.304], [2.777, 9.797, 18.223], [2.719, 9.511, 14.608], [9.66, 1.066, 15.55], [5.724, 0.549, 15.936], [3.454, 2.838, 15.493], [4.406, 8.484, 14.172], [6.964, 6.45, 11.544], [9.886, 7.293, 14.649], [1.168, 6.347, 13.946], [2.999, 0.258, 13.069], [6.882, 9.381, 20.095], [4.371, 3.932, 14.076], [7.306, 4.183, 18.162]]}, "structure_after_r2SCAN": {"cell_angstrom": [10.5, 10.5, 29.0], "elements": "Si Si O O O O O Si O O Si O O O Si O O O Si O O Si Si O O O O Si O O O O Si O Si O Si O Si O O O O O Si O Si Si Si O O Si Si O O O O O O Si O O O O O Si O Si Si O Si O O O O Hf O Hf Hf Hf O O O O O O Hf Hf Hf O O O Hf Hf Hf O O O O O Hf O O O O Hf Hf O O Hf O Hf O O O Hf Hf O O O Hf Hf O O Hf O Hf Hf O Hf O Hf O O O O O O O O O O O O O O O Sn O O O O Sn Sn Na Na O O Sn O Sn O O Sn O", "tags": "000111010100000011001001000110110001111011011111100000000101101100010110222122122112112112122112112122221111222212121212121111222122111111112222111111111111111111111", "positions_angstrom": [[7.484, 8.54, 6.23], [7.099, 0.85, 6.218], [1.597, 6.34, 5.887], [8.26, 0.017, 11.468], [5.968, 4.62, 12.204], [1.918, 8.394, 17.604], [4.735, 9.194, 8.896], [1.362, 8.039, 11.072], [6.748, 2.186, 5.352], [10.449, 8.847, 11.185], [2.865, 2.581, 6.354], [6.34, 3.605, 7.462], [8.898, 7.745, 6.276], [1.711, 3.65, 5.918], [1.023, 4.974, 6.529], [5.766, 0.5, 7.118], [5.348, 7.17, 11.614], [0.735, 4.928, 12.598], [5.43, 6.338, 5.993], [4.28, 2.982, 5.714], [6.799, 2.423, 10.93], [6.027, 9.98, 8.368], [9.657, 0.68, 8.048], [9.907, 2.953, 11.471], [5.428, 6.012, 7.608], [2.886, 7.628, 7.844], [1.308, 4.886, 8.131], [5.089, 7.156, 13.222], [1.234, 6.569, 10.379], [9.919, 5.189, 6.337], [6.664, 0.317, 9.536], [9.057, 3.74, 13.764], [6.574, 5.019, 8.245], [10.076, 2.051, 8.843], [5.82, 3.424, 5.921], [1.694, 3.026, 10.119], [6.875, 0.788, 11.043], [5.613, 0.366, 11.977], [0.762, 4.251, 16.475], [6.456, 7.503, 5.563], [3.58, 1.248, 10.435], [10.02, 4.613, 9.685], [7.07, 8.876, 7.778], [4.046, 5.908, 13.68], [5.74, 3.668, 10.912], [6.579, 4.873, 9.875], [9.745, 4.303, 12.424], [4.129, 1.089, 11.989], [9.003, 9.302, 10.566], [3.097, 2.569, 7.954], [2.08, 8.963, 5.758], [1.762, 10.338, 6.588], [2.645, 7.499, 6.239], [8.332, 1.097, 7.238], [2.472, 10.2, 8.032], [7.482, 9.965, 5.418], [10.321, 6.966, 8.288], [2.472, 8.831, 10.212], [4.007, 6.961, 5.55], [0.504, 5.8, 9.197], [1.97, 7.794, 12.547], [2.395, 1.121, 5.834], [9.377, 9.992, 9.126], [4.401, 3.62, 9.969], [0.201, 0.15, 6.918], [9.241, 6.435, 7.166], [7.943, 5.784, 7.858], [0.069, 3.093, 9.992], [3.154, 8.936, 8.766], [8.017, 8.008, 10.57], [3.166, 2.599, 9.583], [5.884, 4.93, 5.265], [6.256, 4.265, 21.481], [6.258, 7.766, 21.474], [8.783, 0.772, 21.675], [0.926, 7.766, 19.371], [8.78, 7.77, 21.672], [4.999, 0.765, 23.058], [6.081, 0.537, 19.398], [10.249, 4.268, 23.07], [3.529, 7.762, 21.665], [7.304, 0.448, 17.856], [6.819, 7.046, 13.608], [1.009, 0.778, 21.477], [1.458, 4.86, 15.19], [2.152, 6.051, 19.809], [5.001, 4.263, 23.064], [8.549, 2.208, 17.899], [0.578, 8.482, 15.998], [6.289, 2.517, 23.438], [8.465, 5.928, 16.049], [1.005, 4.266, 21.487], [10.249, 7.769, 23.059], [8.816, 6.093, 18.197], [1.034, 4.38, 19.39], [3.85, 2.511, 23.493], [4.962, 9.167, 18.94], [8.838, 9.14, 15.822], [1.041, 9.52, 23.421], [10.115, 6.109, 19.74], [2.418, 9.516, 21.954], [1.007, 7.764, 21.476], [3.533, 0.769, 21.668], [3.85, 9.513, 23.479], [10.009, 7.814, 17.726], [0.784, 0.95, 19.307], [6.184, 4.352, 19.262], [7.764, 2.128, 16.027], [9.1, 6.024, 23.492], [10.253, 0.77, 23.062], [6.26, 0.776, 21.479], [2.413, 2.516, 21.967], [3.972, 10.126, 16.089], [6.289, 9.517, 23.426], [4.88, 3.542, 18.092], [7.665, 6.018, 21.963], [3.517, 2.473, 17.225], [8.781, 4.269, 21.684], [4.492, 1.033, 18.357], [3.851, 6.018, 23.49], [8.717, 9.432, 18.204], [7.668, 9.52, 21.962], [2.1, 2.585, 19.886], [10.68, 5.29, 17.575], [8.076, 3.973, 15.436], [7.166, 2.374, 19.657], [4.998, 7.763, 23.053], [2.413, 6.013, 21.966], [9.102, 9.519, 23.49], [6.086, 7.585, 19.401], [1.04, 6.02, 23.438], [7.665, 2.52, 21.969], [2.038, 0.93, 17.735], [10.111, 2.723, 19.202], [2.253, 9.597, 19.818], [10.186, 9.51, 19.607], [5.06, 5.999, 19.121], [6.28, 4.421, 14.95], [7.504, 5.975, 19.842], [1.926, 3.681, 17.492], [9.101, 2.518, 23.497], [6.289, 6.017, 23.43], [1.041, 2.515, 23.441], [3.53, 4.265, 21.681], [8.815, 5.558, 11.93], [7.46, 7.708, 17.914], [2.219, 7.633, 15.122], [8.3, 7.476, 14.895], [4.462, 2.661, 12.416], [1.178, 10.089, 15.084], [9.842, 0.613, 17.713], [10.036, 3.206, 16.306], [3.298, 9.83, 17.988], [3.021, 9.486, 14.444], [10.034, 1.181, 15.141], [6.155, 0.494, 15.809], [3.913, 2.824, 15.321], [4.668, 8.527, 13.888], [7.156, 6.389, 11.42], [10.241, 7.306, 14.426], [1.494, 6.288, 13.8], [3.137, 0.333, 12.977], [7.408, 9.461, 19.877], [4.727, 3.989, 13.919], [7.802, 4.247, 17.86]]}, "run_times": ["melt and quench of 2 cells with the learned potential PET-MAD, 64 runs (165 atoms): 2,116 to 9,102 s each on 4 vCPUs (AMD EPYC, Intel Xeon).", "r²SCAN relaxation, 128 runs (165 atoms): 138 to 1,027 s each on 16 vCPUs (AMD EPYC, Intel Xeon).", "HSE06 single point, 4 runs (165 atoms): 750 to 912 s each on 16 vCPUs (Intel Xeon)."]}